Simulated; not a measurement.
{"formula": "Ti2Nb2In", "space_group": "C2/m", "property": "plasma frequency and Fermi velocity", "method": {"name": "r²SCAN", "program": "The DFT code and BoltzTraP2 26.3.1", "known_error": "In our tests on 28 metals, its plasma frequencies missed the measured ones by 13% in the median and were mostly too high, most of all in the magnets Fe and FeSn, at 1.7 and 2.6 times the measured."}, "notes": ["BoltzTraP2 interpolated the bands from 1691 irreducible k-points. The sums over the Fermi surface are at 300 K, without spin–orbit coupling. The plasma frequency is Drude's, unscreened. All electrons are taken to have one mean free path λ, which isn't calculated. Correlations that make electrons heavier are left out.", "These are the figures of the magnetic order that is given, and can change much with that order.", "The remaining notes are on the crystal's structure and ground state.", "r²SCAN can give a metal moments that are too large, or that the real one lacks, and can choose the wrong order."], "values": {"plasma_frequency_eV": 2.67, "rms_fermi_velocity_1e5_m_per_s": 2.49, "resistivity_times_mean_free_path_1e-16_ohm_m2": 18.9, "lowest_plasma_frequency_eV": 2.2, "highest_plasma_frequency_eV": 2.99, "resistivity_times_mean_free_path_along_best_axis_1e-16_ohm_m2": 15.7, "resistivity_times_mean_free_path_along_worst_axis_1e-16_ohm_m2": 27.0, "spin_polarisation_of_current_percent": 32}, "structure": {"cell": {"a": 13.995, "b": 4.613, "c": 2.887, "beta": 97.05}, "sites": [["Ti", "4i", 0.3963, 0, 0.5369], ["Nb", "4i", 0.2066, 0, 0.8351], ["In", "2a", 0, 0, 0]], "relaxed_in": "r²SCAN", "starting_structure": "a calculated one from the Alexandria database"}, "ground_state": {"method": "r²SCAN", "program": "dft", "energy_above_hull_meV_per_atom": 66, "magnetic_order": "ferromagnetic"}, "notes_on_the_results": {"notes": ["The plasma frequency is 2.99 eV at 6° from c, 2.74 along b and 2.20 at 6° from the normal to the bc plane, with a root mean square of 2.67.", "The resistivity times λ is 15.7 × 10⁻¹⁶ Ω m² at 5° from c, 17.4 along b and 27.0 at 5° from the normal to the bc plane, with a harmonic mean of 18.9.", "The mean plasma frequency is 2.16 eV for the majority spin and 1.56 eV for the minority spin, which add in squares. In these sums the two spins have 0.54 and 0.27 states per eV and atom, with root-mean-square velocities of 2.48 and 2.51 × 10⁵ m/s. With one relaxation time, the current's spin polarisation is 32%, in favour of the majority spin."]}, "run_times": {"this_property": ["r²SCAN single point with band energies, 6 runs (5 atoms, 1,152 k-points, spin-polarised): from 16 s (bands at 238 k-points) to 40 s (bands at 320 k-points) on 16 vCPUs (Intel Xeon), summing to 2.9 min.", "BoltzTraP2, band interpolation and Boltzmann transport, 3 runs (5 atoms, 10 bands): from 4 s (238 irreducible k-points) to 15 s (1,691 irreducible k-points) on 4 vCPUs (AMD EPYC), summing to 25 s.", "Together these used 48 vCPU-minutes."]}}